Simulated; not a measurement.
{"formula": "Sr3Ir4Si4", "space_group": "Immm", "property": "electric field gradients and quadrupole couplings", "method": {"name": "r²SCAN", "program": "dft", "known_error": "These runs use's own PAW data, which differ from the ground state's."}, "notes": ["The gradients are for atoms at rest. Vzz is the tensor's principal value of largest size. A coupling is the size of eQVzz/h, for the isotope's tabulated quadrupole moment Q (Stone, IAEA, INDC(NDS)-0833, 2021). A site's number counts its element's sites in the structure's order.", "Spin–orbit coupling is left out, which can move the gradients at and beside Ir. In our tests it moved some heavy elements' by next to nothing, and Bi's in Bi₂Se₃ by over half."], "caution": "Some of these results are doubtful; see the notes after them.", "structure": {"cell": {"a": 4.02, "b": 4.41, "c": 24.606}, "sites": [["Sr", "2a", 0, 0, 0], ["Sr", "4j", 0.5, 0, 0.1441], ["Ir", "4i", 0, 0, 0.2492], ["Ir", "4j", 0.5, 0, 0.3992], ["Si", "4i", 0, 0, 0.4506], ["Si", "4j", 0.5, 0, 0.2999]], "relaxed_in": "r²SCAN", "starting_structure": "a calculated one from the Alexandria database"}, "values": {"sites": {"Sr1": {"Vzz_1e21_V_per_m2": -3.92, "asymmetry": 0.76, "isotope": "87Sr", "quadrupole_coupling_size_MHz": 28.9, "highest_NQR_line_MHz": 4.58}, "Sr2": {"Vzz_1e21_V_per_m2": -3.8, "asymmetry": 0.08, "isotope": "87Sr", "quadrupole_coupling_size_MHz": 28.0, "highest_NQR_line_MHz": 4.67}, "Ir1": {"Vzz_1e21_V_per_m2": 16.9, "asymmetry": 0.06, "Vzz_axis": "along c", "isotope": "191Ir", "quadrupole_coupling_size_MHz": 333, "highest_NQR_line_MHz": 166}, "Ir2": {"Vzz_1e21_V_per_m2": -30.9, "asymmetry": 0.87, "Vzz_axis": "along c (towards a neighbouring Si)", "isotope": "191Ir", "quadrupole_coupling_size_MHz": 609, "highest_NQR_line_MHz": 341}, "Si1": {"Vzz_1e21_V_per_m2": -2.11, "asymmetry": 0.37}, "Si2": {"Vzz_1e21_V_per_m2": -2.75, "asymmetry": 0.92}}}, "ground_state": {"method": "r²SCAN", "program": "dft", "energy_above_hull_meV_per_atom": 82, "magnetic_order": "none"}, "notes_on_the_results": {"notes": ["By Löwdin's projections in the DFT code, Ir1's d orbitals hold 8.13 electrons, and dxy + dx²−y² − (dxz + dyz)/2 − dz² is −0.28, with z along the axis of Vzz; Ir2's d orbitals hold 8.22 electrons, and dxy + dx²−y² − (dxz + dyz)/2 − dz² is +0.17, with z along the axis of Vzz. These counts move charge from anions to cations, so they compare only between sites with like neighbours, and to about 0.03 electron. A positive imbalance makes Vzz more positive, but uneven p orbitals, which aren't counted, often outweigh it.", "The gradient at Ir1 and Ir2 is less sure than the known error says.", "At Sr1, Sr2, Si1 and Si2, a coarser mesh of k-points may change the gradient by up to a quarter, or by 0.04 × 10²¹ V/m² where it is small.", "Where the asymmetry is near 1, Vzz's sign and axis say little.", "The remaining notes are on the crystal's structure and ground state.", "Another structure of this formula, one built by analogy with a form of Ca₃Ir₄Si₄, in space group I-43m, lies 69 meV per atom below the crystal."]}, "run_times": {"this_property": ["r²SCAN single point with electric field gradients (11 atoms, 880 k-points): 5.5 min on 4 vCPUs (Intel Xeon).", "r²SCAN single point with electric field gradients on a coarser k-mesh as a check (11 atoms, 392 k-points): 35 s on 4 vCPUs (Intel Xeon).", "r²SCAN single point (11 atoms, 392 k-points): 42 s on 4 vCPUs (Intel Xeon).", "Together these used 27 vCPU-minutes."]}}